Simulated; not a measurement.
{"formula": "CdP4", "space_group": "P2_1/c", "property": "point defect", "of": {"defect": "Ge on P's site", "site": ["P", "4e", 0.3995, 0.602, 0.1003]}, "method": {"name": "DD-RSH-CAM supercell at one k-point, with the atoms held where r²SCAN left them after a search in PBEsol, and corrected for its size", "program": "VASP 6.6.1, with our DFT code for the band gap and the permittivities, and pydefect 0.10.1 for the correction", "known_error": "Four deep acceptors' levels were 0.4 to 1.2 eV deeper than measured."}, "notes": ["Charges from +1 to −1 were calculated, in a supercell of 50 atoms whose images lie 10.0 Å apart. There, at one mean-value k-point, away from Γ, VASP relaxed nine defect structures with PBEsol, and then, with r²SCAN, the best at each charge that the defect held. A relaxation stops, often at its first step in the second functional, once it is predicted to gain under 4 meV more in the first or 8 meV in the second, and that gain is counted. One that runs out of steps may have up to 50 meV left. The size correction (after Kumagai and Oba) uses a static permittivity of 16 to 26 by axis. Of two sites it is on the one that is lowest at a charge of −1, by 0.33 eV in PBEsol. Its other charges were started only there, and on another site its levels may differ.", "Only the nearest neighbours are listed, so longer bonds may be left out.", "A shallow level's depth isn't the hybrid's own, since the model takes its mass and permittivity from the study in r²SCAN."], "caution": "Some of these results are doubtful; see the notes after them.", "values": {"host_band_gap_eV": 0.98, "stable_charges": [0, -1], "transition_levels": [{"charges": "0/-1", "above_valence_band_eV": 0.0, "below_conduction_band_eV": 0.98, "kind": "shallow acceptor"}]}, "structure": {"cell": {"a": 5.289, "b": 5.176, "c": 7.66, "beta": 99.41}, "sites": [["Cd", "2a", 0, 0, 0], ["P", "4e", 0.2623, 0.2104, 0.7519], ["P", "4e", 0.3995, 0.602, 0.1003]], "relaxed_in": "r²SCAN", "starting_structure": "a measured one from the Crystallography Open Database"}, "ground_state": {"method": "r²SCAN", "program": "our DFT code", "energy_above_hull_meV_per_atom": 0, "magnetic_order": "none"}, "repeats": [{"of": "the study of a defect in DD-RSH-CAM", "report": ["Our DFT code repeated one DD-RSH-CAM run for each charge that counts, on the structure that was picked from VASP's runs, with its own PAW files. Counting from the valence-band top, it has (0/−1) shallow, under 0.01 eV from the valence-band top by a hydrogen-like model (shallow, under 0.01 eV from the valence-band top by a hydrogen-like model). VASP's values are in brackets. Any hydrogen-like estimate comes from our DFT code's own mass. The gap, the step from the supercell's k-point to the true valence-band top and the permittivity weren't repeated. Our DFT code's orbitals weren't examined, so VASP's runs decide which states count. A shallow level is a hydrogen-like estimate, and the search for a deeper state wasn't repeated.", "VASP finds no donor level, and the states that our DFT code repeated give none.", "The repeat doesn't remove any doubt that the notes give."], "run_times": {"this_calculation": ["Our DFT code, DD-RSH-CAM single point, 2 runs (50 atoms, 1 k-point): 2.0 min and 2.8 min (charged cell) on 16 vCPUs (AMD EPYC).", "pydefect, finite-size charge corrections: 2 s on 4 vCPUs (AMD EPYC).", "Our DFT code, r²SCAN single point with band energies (10 atoms, 90 k-points, bands at 26 k-points): 13 s on 4 vCPUs (AMD EPYC).", "Together these used 77 vCPU-minutes."]}}], "notes_on_the_results": {"notes": ["VASP then ran DD-RSH-CAM on two of the defect's structures and on the perfect cell, with the atoms held. Those are the states that were stable in r²SCAN or might become so, and the hybrid hasn't tested any other charge. The valence-band top is the perfect cell's highest level, moved by r²SCAN's step from its k-point to the true top, and the gap of 1.0 eV is DD-RSH-CAM's by our DFT code. DD-RSH-CAM's share of exact exchange falls from 100% at short range to 9% at long range, which is the inverse of the crystal's electronic permittivity, and is half way between at 0.4 Å.", "As the Fermi level rises through the gap, the defect's charge goes from 0 to −1. (0/−1) is shallow: no deeper state of its hole was found, and a hydrogen-like model with a calculated band mass of 0.25 free-electron masses binds it by under 0.01 eV. No positive state was found to be stable in the gap.", "Counting from the valence-band top, the study from r²SCAN's energies, in HSE06's gap of 1.0 eV, has (0/−1) shallow, under 0.01 eV from the valence-band top by a hydrogen-like model.", "At a charge of −1, it has 3 P at 2.32 to 2.39 Å and 1 Cd at 2.72 Å, where P had 3 P at 2.18 to 2.27 Å.", "In DD-RSH-CAM some of the charge is in a band at a charge of 0, so that state is left out.", "These further numbers aren't settled. A state at a charge of 0 isn't counted, since some of the charge is in a band. If it is counted, then by DD-RSH-CAM's own states, at 0 and −1, (0/−1) lies 0.01 eV inside the valence band. The energy of so spread a hole depends on the cell. At its one k-point, the perfect crystal's highest filled level lies 0.30 eV below the valence-band top, and the hole gains up to 0.17 eV by exchange with itself.", "The remaining notes are on the crystal's structure and ground state.", "At its size, the gap in r²SCAN is typically 20 to 40% too narrow, by our tests, and can be under half the real one."]}, "run_times": {"this_property": ["Our DFT code, r²SCAN DFPT permittivity and Born charges with their ground state (10 atoms, 120 k-points, 486-point k-mesh for the density and further k-points of its own for the field's response): 89 s on 16 vCPUs (AMD EPYC).", "Our DFT code, RPA@r²SCAN dielectric matrix at one q-point with its ground state (10 atoms, 4 k-points, 863 empty bands, 150 eV screening cutoff): 15 s on 16 vCPUs (AMD EPYC).", "Our DFT code, DD-RSH-CAM single point (10 atoms, 72 k-points): 52 s on 16 vCPUs (AMD EPYC).", "Our DFT code, DD-RSH-CAM's screened stand-in single point with band energies (10 atoms, 72 k-points, bands at 5 k-points): 1.7 min on 16 vCPUs (Intel Xeon).", "Our DFT code, r²SCAN single point (10 atoms, 48 k-points): 8 s on 4 vCPUs (AMD EPYC).", "Our DFT code, HSE06 single point with band energies (10 atoms, 72 k-points, bands at 5 k-points): 91 s on 16 vCPUs (AMD EPYC).", "Our DFT code, r²SCAN single point with band energies (10 atoms, 90 k-points, bands at 4 k-points): 10 s on 4 vCPUs (AMD EPYC).", "Our DFT code, r²SCAN DFPT Γ-point phonons, permittivity and Born charges with their ground state (10 atoms, 120 k-points, 486-point k-mesh for the density and further k-points of its own for the field's response): 78 s on 16 vCPUs (AMD EPYC).", "Our DFT code, r²SCAN DFPT Γ-point phonons with their ground state (10 atoms, 420 k-points): 64 s on 16 vCPUs (AMD EPYC).", "pydefect, finite-size charge corrections, 9 runs: 2 to 3 s each on 4 vCPUs, summing to 20 s.", "Its runs, timed or not, include those on the perfect crystal, and the semilocal search for the defect's structures."]}}